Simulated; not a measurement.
{"formula": "MnFeCo2P2", "space_group": "Pmc2_1", "property": "relaxed structure and formation energy", "method": {"name": "r²SCAN", "program": "dft", "known_error": "On magnetic metals in our tests, it missed measured formation enthalpies by 0.08 eV per atom and volumes by 2% on average. Its competing phases and elements may have used any of our builds. Put on one zero, their energies agreed within 0.13 meV per atom in nine of ten, but about one magnetic run in fifty ended in another state."}, "notes": ["A learned potential took the relaxation's first steps, and DFT finished it. No distortion of lower symmetry was looked for, except any that an order of spins or orbitals brings, so the crystal may be unstable against one.", "The hull is built from a list of measured and predicted phases of these elements, in the same method. Most of those were relaxed by a learned potential and then loosely by DFT, which in a few left the potential's cell as it was.", "In our tests the cohesive energies of 22 transition metals missed by 0.4 eV per atom on average, and a compound carries its elements' errors in proportion.", "The states at the Fermi level are averaged over about 0.1 eV.", "A label such as Co1 counts that element's sites, in the structure's order.", "r²SCAN puts the magnetic metals Cr, Fe and Co too low in energy beside many of their compounds, so one that has been made can seem unstable, most of all where that element is among its competing phases. In our tests, the formation energies of CoSb, Co₂P, Zr₂Co, HfCo₂, FeGe, FeSi and Cr₃Si lay about 0.1 to 0.2 eV per atom above measured ones, but those of Pt's alloys with Cr or Fe (CrPt₃, FePt, FePt₃ and Fe₃Pt) lay about as far below.", "r²SCAN can give a metal moments that are too large, or that the real one lacks, and can choose the wrong order."], "values": {"formation_energy_eV_per_atom": -0.483, "energy_above_hull_meV_per_atom": 53, "cohesive_energy_eV_per_atom": 4.5, "band_gap_eV": 0.0, "states_at_fermi_level_per_eV_per_atom": 0.19, "unenhanced_sommerfeld_coefficient_mJ_per_K2_per_mol_of_atoms": 0.44, "density_g_per_cm3": 7.27, "volume_Å3_per_atom": 11.06, "magnetic_order": "ferromagnetic", "kind_of_order_is_decided_in_this_method": true, "net_moment_μB_per_formula_unit": 5.15, "dimensions_of_bonding": 3, "is_polar": true, "nearest_neighbours_Å": {"Co–P": 2.11, "Fe–P": 2.17, "Mn–P": 2.43}, "neighbours": {"Mn": "5 P (1 at 2.43, 2 at 2.48 and 2 at 2.52 Å), 4 Fe (2 at 2.68 and 2 at 2.70 Å) and 4 Co (1 at 2.69, 1 at 2.71 and 2 at 2.75 Å) [1 more P at 3.35 Å]", "Fe": "4 P (2 at 2.17, 1 at 2.19 and 1 at 2.25 Å), 4 Co (2 at 2.57, 1 at 2.66 and 1 at 2.72 Å) and 4 Mn (2 at 2.68 and 2 at 2.70 Å) [FeP₄ tetrahedron, angles 100 to 118°]", "Co1": "4 P (1 at 2.11, 2 at 2.18 and 1 at 2.21 Å), 2 Fe at 2.57 Å, 4 Co (2 at 2.64 and 2 at 2.69 Å) and 2 Mn at 2.69 and 2.71 Å [CoP₄ tetrahedron, angles 101 to 116°]", "Co2": "5 P (1 at 2.30, 2 at 2.45 and 2 at 2.55 Å), 4 Co (2 at 2.64 and 2 at 2.69 Å), 2 Fe at 2.66 and 2.72 Å and 2 Mn at 2.75 Å", "P1": "6 Co at 2.11 to 2.55 Å, 2 Fe at 2.17 Å and 1 Mn at 2.43 Å", "P2": "3 Co (2 at 2.18 and 1 at 2.30 Å), 2 Fe at 2.19 and 2.25 Å and 4 Mn (2 at 2.48 and 2 at 2.52 Å)"}, "shortest_distances_of_other_pairs_Å": {"Mn–Mn": 3.16, "Fe–Fe": 3.46}, "lowest_mixture_of_other_formulas": [{"formula": "FeCoP", "space_group": "Pnma", "share_of_atoms": 0.5, "formation_energy_eV_per_atom": -0.432, "structure_is_from": "the Materials Project"}, {"formula": "MnCoP", "space_group": "Pnma", "share_of_atoms": 0.5, "formation_energy_eV_per_atom": -0.642, "structure_is_from": "the Materials Project"}], "energy_above_that_mixture_meV_per_atom": 53}, "structure": {"cell": {"a": 3.464, "b": 6.467, "c": 5.925}, "sites": [["Mn", "2a", 0, 0.0855, 0], ["Fe", "2b", 0.5, 0.1905, 0.33], ["Co", "2a", 0, 0.3165, 0.6189], ["Co", "2b", 0.5, 0.4104, 0.9386], ["P", "2a", 0, 0.3815, 0.2536], ["P", "2b", 0.5, 0.1269, 0.7033]], "relaxed_in": "r²SCAN", "before_relaxation": {"source": "a calculated one, made by putting other elements into a structure from the Materials Project or the Crystallography Open Database and relaxing it with the learned potential PET-OMat", "space_group": "Pmc2_1", "cell": {"a": 3.51, "b": 6.562, "c": 5.777}, "sites": [["Mn", "2a", 0, 0.0799, 0], ["Fe", "2b", 0.5, 0.1877, 0.3212], ["Co", "2a", 0, 0.3181, 0.6111], ["Co", "2b", 0.5, 0.413, 0.9346], ["P", "2a", 0, 0.3756, 0.2337], ["P", "2b", 0.5, 0.1306, 0.7027]]}}, "notes_on_the_results": {"notes": ["Through its 5 P, Mn shares edges with 4 Mn, 4 Fe and 4 Co, and corners with 4 Mn (Mn–P–Mn 139°), 2 Fe and 10 Co. Through its 4 P, Fe shares edges with 4 Mn and 4 Co, and corners with 2 Mn, 4 Fe (Fe–P–Fe 106 to 121°) and 10 Co. Through its 4 P, Co1 shares edges with 2 Mn, 2 Fe and 4 Co, and corners with 6 Mn, 4 Fe and 6 Co (Co–P–Co 105 to 137°). Through its 5 P, Co2 shares edges with 2 Mn, 2 Fe and 8 Co, and corners with 4 Mn, 6 Fe and 6 Co (Co–P–Co 137 to 140°).", "The formation energy is relative to antiferromagnetic δ-Mn (lower in r²SCAN than its usual form), ferromagnetic bcc Fe, ferromagnetic fcc Co (lower in r²SCAN than its usual form) and black P (measured enthalpies usually start from red P or else from white P, which lies higher).", "Another structure of this formula, one from our own calculations in space group P2_1/m, lies 53 meV per atom below the crystal. That structure has a formation energy of −0.536 eV per atom and 11.1 Å³ per atom, and is listed with 12 atoms in its primitive cell. On its own mesh of k-points, that structure's gap is zero in r²SCAN (a full calculation may find another magnetic order, and a gap that differs by about 1 eV).", "It has no gap, as the valence and conduction bands overlap, by at least 0.51 eV."]}, "run_times": {"relaxation_and_ground_state": ["The learned potential PET-OMat, first guess at the structure, which DFT may not use (12 atoms): 8 s on 4 vCPUs (AMD EPYC).", "r²SCAN single point, 28 runs (spin-polarised): from 16 s (12 atoms, 72 k-points) to 6.6 min (24 atoms, 200 k-points, light settings) on 4 vCPUs, summing to 45 min.", "r²SCAN single point, 2 runs (24 atoms, spin-polarised, light settings): 40 s (180 k-points) and 84 s (200 k-points) on 16 vCPUs (AMD EPYC).", "r²SCAN relaxation, 4 runs (spin-polarised): from 50 s (12 atoms, 144 k-points, 7 steps) to 2.8 min (24 atoms, 160 k-points, 6 steps) on 4 vCPUs, summing to 8.1 min.", "r²SCAN single point, with its SCF unconverged, 5 runs (spin-polarised, light settings): from 4.2 min to 12 min (both of those: 12 atoms, 350 k-points) on 4 vCPUs, summing to 47 min.", "r²SCAN single point, 6 runs (spin-polarised, light settings): from 85 s (12 atoms, 350 k-points) to 3.8 min (24 atoms, 180 k-points) on 16 vCPUs, summing to 14 min.", "r²SCAN single point, 8 runs (spin-polarised, light settings): from 2.4 min to 22 min (both of those: 24 atoms, 180 k-points) on 4 vCPUs, summing to 72 min.", "r²SCAN single point, 2 runs (24 atoms, spin-polarised, light settings): 93 s (180 k-points) and 1.7 min (200 k-points) on one H100 GPU.", "r²SCAN relaxation (12 atoms, 240 k-points, spin-polarised, 11 steps): 44 min on 4 vCPUs (Intel Xeon 6975P-C).", "r²SCAN single point with band energies, 5 runs (12 atoms, 660 k-points, spin-polarised): from 83 s (bands at 14 k-points) to 2.9 min (bands at 446 k-points) on 4 vCPUs, summing to 9.9 min.", "Together these used 19 vCPU-hours and 3.3 min of an H100."]}}